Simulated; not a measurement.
{"subject": "Segregation of P to the coincidence interface of Mo(110) with Ta-terminated WC-type TaN(0001)", "series": ["Guests at the coincidence interface of Mo(110) with Ta-terminated WC-type TaN(0001), in which the guest changes", "P at the interfaces of Mo (bcc), in which the other material or the faces that meet changes"], "method": "Plane-wave PAW r²SCAN, at a cutoff of 510 eV, with no spin–orbit coupling, zero-point energy or entropy. The periodic cell has 188 sites and one guest for every 1.05 nm² of the interface, 7.7 Å from its images. Its size is fixed, and its second interface, whose atoms are held, is 13.5 Å away across the Mo. The learned potential PET-MAD proposed forms at the interface from 108 starts. r²SCAN relaxed 9 of those forms, mostly the likeliest to be lowest. The perfect crystal, in a cell of 128 sites, was searched likewise. The starts had the guest both on sites and in holes, and an atom that it replaces goes to the perfect crystal. A guest beside a vacancy wasn't tried, and a large one may lie lower there. Nor was it tried on the sites of the TaN or inside that, where it may lie lower. Relaxations ran to 0.015 eV/Å, looser than the program's default, on 3 k-points with a Gaussian smearing of 0.25 eV. Each energy is a single point on 23 k-points, at a smearing of 0.15 eV, with a search for lower electronic states, extrapolated to no smearing. In those the program solves a few k-points and interpolates to the rest, which isn't its default, and the search's trials take a coarser mesh. The other cells' meshes are about as dense. The other methods are such single points on r²SCAN's lowest structures, scaled to their own volume of Mo: PBEsol (480 eV, lengths × 0.9932) and RPBE (480 eV, lengths × 1.008). Neighbours are an element's atoms up to 1.25 times as far as its nearest. A segregation energy is a form's energy less that of the guest's lowest form in the perfect crystal, so a negative one means that the interface binds it. Whether the guest would dissolve or precipitate isn't tested.", "known_errors": "In our tests on 6 cases at interfaces, twice the area moved the lowest segregation energy by 0.04 eV on average (8% of the mean size, and at most 0.11 eV), and the change in the work of separation by 0.07 eV on average (8% of the mean size, and at most 0.18 eV). Harder searches on other potentials found a form over 0.05 eV lower, in the bulk or at the interface, in none of 20 random cases, and on the faces in 4 of 20. None of those tests had a compound wire or SiO2. ", "lab_check": "Too few measurements could be compared to pass or fail our segregation energies at interfaces. Against the only one, a loosely measured enthalpy at Al's interface with Al₂O₃, r²SCAN bound the guest too weakly, by 57% of the measured size.", "clean_interface": {"method": "r²SCAN", "surface_cells_of_wire_and_partner": [15, 14], "angle_between_their_shortest_lattice_vectors_deg": 0.4, "wire_strain_percent": 0, "partner_principal_strains_percent": [1.4, -0.7], "wire_thickness_A": 13.5, "partner_thickness_A": 11.0, "wire_atoms_in_a_full_layer": 15, "wire_atoms_added_at_the_interface": 0, "wires_outer_layers": [{"atoms": 15, "spacing_from_the_partners_first_layer_A": 2.37}], "pairs_across_the_interface": {"Mo-N": {"shortest_A": 3.87}, "Mo-Ta": {"shortest_A": 2.72, "within_3.89_A": {"pairs_per_nm2": 53.2, "mean_A": 3.09}}}, "work_of_separation_J_m2": 5.8, "work_of_parting_one_layer_within_the_wire_J_m2": 6.04, "found_by": "learned potentials' searches over translations and the number of the wire's atoms, with the lowest forms relaxed in r²SCAN. The orientation and termination were chosen, and the interface was kept sharp."}, "in_the_perfect_crystal": [{"form": "in place of Mo", "r²SCAN": {"site_without_the_guest": {"neighbours": "14 Mo at a mean 2.91 Å", "Voronoi_volume_A3": 15.6}, "guest_to_neighbours_A": {"Mo": [2.72, 2.72, 2.72, 2.72, 2.72, 2.72, 2.72, 2.72, 3.14, 3.14, 3.14, 3.14, 3.14, 3.14]}, "guest_Voronoi_volume_A3": 15.5, "largest_move_of_the_host_A": 0.01, "guest_Bader_charge_e": -1.03}}], "at_the_interface": [{"form": "in place of Mo, 1.2 Å from the plane", "such_places_per_nm2": 0.95, "r²SCAN": {"site_without_the_guest": {"neighbours": "10 Mo at a mean 2.90 Å and 3 Ta at a mean 2.98 Å", "Voronoi_volume_A3": 16.3}, "guest_to_neighbours_A": {"Mo": [2.59, 2.62, 2.62, 2.65, 2.8, 2.83, 3.08, 3.09, 3.13], "Ta": [2.73, 2.99, 3.07]}, "guest_Voronoi_volume_A3": 15.7, "largest_move_of_the_host_A": 0.11, "guest_Bader_charge_e": -1.11, "segregation_energy_eV": -0.63}}, {"form": "in place of Mo, 1.2 Å from the plane", "such_places_per_nm2": 0.95, "r²SCAN": {"site_without_the_guest": {"neighbours": "10 Mo at a mean 2.89 Å and 3 Ta at a mean 2.96 Å", "Voronoi_volume_A3": 16.2}, "guest_to_neighbours_A": {"Mo": [2.59, 2.61, 2.63, 2.65, 2.79, 2.85, 3.06, 3.07, 3.15], "Ta": [2.73, 3.02, 3.04]}, "guest_Voronoi_volume_A3": 15.7, "largest_move_of_the_host_A": 0.13, "guest_Bader_charge_e": -1.11, "segregation_energy_eV": -0.59}}, {"form": "in place of Mo, 1.2 Å from the plane", "such_places_per_nm2": 0.95, "r²SCAN": {"site_without_the_guest": {"neighbours": "10 Mo at a mean 2.91 Å and 3 Ta at a mean 2.99 Å", "Voronoi_volume_A3": 16.5}, "guest_to_neighbours_A": {"Mo": [2.59, 2.61, 2.64, 2.65, 2.8, 2.81, 3.11, 3.11, 3.12], "Ta": [2.73, 2.95, 3.13]}, "guest_Voronoi_volume_A3": 15.8, "largest_move_of_the_host_A": 0.21, "guest_Bader_charge_e": -1.1, "segregation_energy_eV": -0.57}}, {"form": "in place of Mo, 1.2 Å from the plane", "such_places_per_nm2": 0.95, "r²SCAN": {"site_without_the_guest": {"neighbours": "10 Mo at a mean 2.88 Å and 3 Ta at a mean 2.98 Å", "Voronoi_volume_A3": 16.1}, "guest_to_neighbours_A": {"Mo": [2.59, 2.63, 2.64, 2.7, 2.81, 2.9, 3.01, 3.15, 3.18], "Ta": [2.72, 2.93, 2.97]}, "guest_Voronoi_volume_A3": 15.8, "largest_move_of_the_host_A": 0.08, "guest_Bader_charge_e": -1.14, "segregation_energy_eV": -0.54}}, {"form": "in place of Mo, 1.2 Å from the plane", "such_places_per_nm2": 0.95, "r²SCAN": {"site_without_the_guest": {"neighbours": "10 Mo at a mean 2.89 Å and 3 Ta at a mean 2.99 Å", "Voronoi_volume_A3": 16.3}, "guest_to_neighbours_A": {"Mo": [2.59, 2.62, 2.63, 2.7, 2.82, 2.91, 3.03, 3.17, 3.17], "Ta": [2.71, 2.91, 2.99]}, "guest_Voronoi_volume_A3": 15.8, "largest_move_of_the_host_A": 0.13, "guest_Bader_charge_e": -1.13, "segregation_energy_eV": -0.53}}, {"form": "in place of Mo, 1.2 Å from the plane", "such_places_per_nm2": 0.95, "r²SCAN": {"site_without_the_guest": {"neighbours": "10 Mo at a mean 2.90 Å and 3 Ta at a mean 2.94 Å", "Voronoi_volume_A3": 16.2}, "guest_to_neighbours_A": {"Mo": [2.6, 2.6, 2.65, 2.66, 2.79, 2.85, 3.04, 3.04, 3.16], "Ta": [2.73, 2.96, 3.09]}, "guest_Voronoi_volume_A3": 15.7, "largest_move_of_the_host_A": 0.21, "guest_Bader_charge_e": -1.11, "segregation_energy_eV": -0.45}}, {"form": "in place of Mo, 1.2 Å from the plane (the roomiest site)", "such_places_per_nm2": 0.95, "r²SCAN": {"site_without_the_guest": {"neighbours": "10 Mo at a mean 2.92 Å and 4 Ta at a mean 3.14 Å", "Voronoi_volume_A3": 16.6}, "guest_to_neighbours_A": {"Mo": [2.61, 2.62, 2.67, 2.67, 2.78, 2.8, 3.09, 3.14, 3.16], "Ta": [2.73, 2.9, 3.23]}, "guest_Voronoi_volume_A3": 15.9, "largest_move_of_the_host_A": 0.28, "guest_Bader_charge_e": -1.1, "segregation_energy_eV": -0.39}}, {"form": "in place of Mo, 3.4 Å from the plane (the tightest site)", "such_places_per_nm2": 0.95, "r²SCAN": {"site_without_the_guest": {"neighbours": "14 Mo at a mean 2.91 Å", "Voronoi_volume_A3": 15.6}, "guest_to_neighbours_A": {"Mo": [2.61, 2.69, 2.71, 2.72, 2.74, 2.75, 2.75, 2.79, 3.06, 3.1, 3.11, 3.17, 3.17, 3.19]}, "guest_Voronoi_volume_A3": 15.4, "largest_move_of_the_host_A": 0.09, "guest_Bader_charge_e": -1.03, "segregation_energy_eV": 0.0}}], "lowest_form": {"segregation_energy_eV": {"r²SCAN": -0.63, "PBEsol": -0.58, "RPBE": -0.57}, "agreement": "The methods agree on the sign. In r²SCAN, PBEsol and RPBE the interface binds the guest. They span 0.06 eV, or 10% of the largest."}, "cohesion": {"method": "The cell is parted between its two materials by 13 Å of vacuum, with a dipole correction, and relaxed. The change in the work of separation is the guest's energy on the faces less that in its lowest form at the interface (Rice and Wang's measure), so a positive one strengthens it and a negative one embrittles it. This is ideal brittle parting, with no plasticity, and it matters only as far as the guest gathers there. r²SCAN relaxed 4 of the potential's forms on the faces. The two materials stay joined at the cell's second interface.", "lab_check": "This sort missed its lab check, of the sign of a guest's effect on adhesion. With the guest in the lowest form that counted on either face, r²SCAN (in some cases r²SCAN+rVV10) had the right sign in 12 of 13 cases where it lowers a measured adhesion, and in 6 of 11 where it raises one (3 of 11 before we found values on oxides' faces unsound, and stopped counting them). With the guest kept on the wire's face those were 9 of 13 and 9 of 11. Most of the measurements are loose, and a bare face can be far more reactive than a real one.", "doubts": ["Some of these results are doubtful; see the notes after them."], "with_the_guest_on_the_face_of_the_wire": {"form": "added, 1.7 Å beyond the outermost plane of the face of Mo", "r²SCAN": {"guest_to_neighbours_A": {"Mo": [2.37, 2.38, 2.72, 2.72]}, "largest_move_of_the_host_A": 0.1, "guest_Bader_charge_e": -0.84, "change_in_work_function_eV": 0.16, "segregation_energy_eV": -2.48}, "change_in_work_of_separation_eV_per_guest": {"r²SCAN": -1.85, "PBEsol": -1.49, "RPBE": -1.79}, "at_this_coverage": {"r²SCAN": {"J_m2": -0.28, "percent_of_the_clean_work": -4.9}}, "agreement": "The methods agree on the sign. In r²SCAN, PBEsol and RPBE it lowers the work of this parting, which isn't the easiest. They span 0.36 eV, or 19% of the largest."}, "with_the_guest_on_the_face_of_the_other_material": {"form": "added, 1.8 Å beyond the outermost plane of the face of TaN", "r²SCAN": {"guest_to_neighbours_A": {"Ta": [2.46, 2.47, 2.55], "N": [3.23]}, "largest_move_of_the_host_A": 0.06, "guest_Bader_charge_e": -1.08, "change_in_work_function_eV": 0.12, "segregation_energy_eV": -2.75}, "change_in_work_of_separation_eV_per_guest": {"r²SCAN": -2.12, "PBEsol": -1.66, "RPBE": -2.05}, "at_this_coverage": {"r²SCAN": {"J_m2": -0.32, "percent_of_the_clean_work": -5.6}}, "agreement": "The methods agree on the sign. In r²SCAN, PBEsol and RPBE it lowers the work of separation of the interface. They span 0.46 eV, or 22% of the largest."}, "notes_on_the_results": {"doubts": ["In r²SCAN, on the faces, the cell without the guest is magnetic, which may be an artefact."]}}, "structure": {"about": "The lowest form at the interface, relaxed in r²SCAN, in Å, from the guest outwards. The interface is normal to z.", "cell": [[0.0, 7.718, 0.0], [-13.643, 0.0, 0.0], [-0.869, -1.413, 24.556]], "atoms": "P 0.00 0.00 0.00; Mo 0.81 1.18 -2.16; Mo -1.01 2.42 0.02; Mo 2.62 -0.03 0.07; Mo 0.76 -2.53 0.04; Ta -1.36 -0.31 2.35; Mo -1.02 -1.41 -2.20; Mo -2.83 -0.19 0.01; Ta 1.54 -0.98 2.38; Ta 0.58 1.80 2.42; Mo 1.71 -1.39 -2.15; Mo 1.70 2.58 0.07; Mo -1.91 1.12 -2.21; Mo -1.96 -2.77 0.03; Ta -0.43 -3.16 2.42; N -0.09 -1.43 3.86; Ta -2.38 2.51 2.43; N -1.07 1.37 3.86; Mo 3.54 1.17 -2.14; Mo -0.10 3.75 -2.17; N 1.87 0.77 3.87; Mo 3.51 -2.65 0.08; Mo -0.09 -0.14 -4.41; Mo -3.75 2.36 -0.02; Ta 3.50 1.31 2.41; Mo -3.74 -1.47 -2.22; Ta -3.36 -2.38 2.42; N -3.01 -0.76 3.87; Ta -4.33 0.42 2.41; Mo 2.63 3.74 -2.14; Mo 4.46 2.44 0.09; Ta 2.53 -3.71 2.40; Mo 2.63 -0.13 -4.39; Mo -1.00 2.43 -4.41; Mo 4.45 -1.43 -2.14; Mo -2.83 3.69 -2.23; N 2.83 -1.97 3.86; Mo 0.81 -2.71 -4.40; Mo -2.84 -0.15 -4.42; Ta 4.46 -1.40 2.40; Mo -4.65 1.11 -2.20; N 0.89 3.51 3.86; Mo 1.72 2.44 -4.39; Mo 5.36 -0.18 0.08; Mo -4.66 -2.83 -0.02; Ta -1.39 -0.27 5.28; Mo -1.91 -2.72 -4.41; Mo -5.54 -0.27 0.01; Ta 1.53 -0.85 5.29; N -2.06 -3.55 3.89; Ta 0.55 1.90 5.30; N -4.01 2.01 3.89; Ta -0.42 -3.04 5.30; N 4.79 0.28 3.89; N 3.81 3.01 3.88; Mo 3.52 -2.70 -4.37; Mo -3.74 2.42 -4.41; Ta -2.37 2.51 5.30; Ta 3.48 1.37 5.30; Ta -5.30 3.19 2.41; Mo 4.44 2.44 -4.39; Mo 6.26 1.12 -2.16; Ta -3.35 -2.44 5.30; Mo 0.82 1.15 -6.63; Ta -4.32 0.33 5.30; Mo -6.45 2.31 0.05; Mo 5.35 3.71 -2.14; Mo -1.01 -1.43 -6.63; Mo 6.28 -2.79 0.07; N -0.10 -1.38 6.74; Ta 2.50 -3.61 5.30; Ta 6.39 0.93 2.41; Mo 5.35 -0.14 -4.40; Ta -6.28 -1.78 2.40; Ta 5.43 3.63 2.41; N -1.07 1.39 6.74; N -4.97 -2.94 3.89; Mo -4.66 -2.73 -4.42; Mo -6.48 -1.45 -2.18; Mo 1.73 -1.43 -6.63; Mo -1.92 1.14 -6.63; Mo -5.57 3.68 -2.19; N 1.85 0.81 6.74; Ta 4.45 -1.37 5.30; N -5.94 -0.19 3.89; Mo -5.57 -0.16 -4.42; N 5.76 -2.44 3.89; N -3.02 -0.79 6.74; N 2.83 -1.95 6.75; Mo -0.09 3.71 -6.62; Mo 3.54 1.15 -6.64; Mo -3.75 -1.45 -6.64; N -2.05 -3.56 6.74; N 0.88 -4.15 6.74; Mo 2.64 3.73 -6.64; N -4.00 1.98 6.74; Ta -5.30 3.09 5.30; Mo -2.84 3.70 -6.64; Mo 6.25 -2.72 -4.40; Mo 4.45 -1.42 -6.65; Mo -4.66 1.13 -6.65; Mo -6.48 2.42 -4.41; N 4.78 0.28 6.75; Ta -1.40 -0.26 8.18; N 3.80 3.02 6.75; N -6.91 2.54 3.89; Ta 6.40 0.86 5.30; Ta 1.53 -0.85 8.19; Ta -6.27 -1.88 5.30; Ta 0.55 1.91 8.19; Ta 5.43 -4.11 5.30; Ta -0.42 -3.03 8.19; Mo -0.10 -0.14 -8.83; Ta -2.37 2.52 8.18; N -4.97 -2.98 6.74; N -5.94 -0.23 6.74; Ta 3.48 1.36 8.19; Ta -3.35 -2.43 8.18; N 5.75 -2.46 6.75; Mo 6.26 1.14 -6.66; Mo -1.00 2.42 -8.83; Mo 2.64 -0.12 -8.87; Ta -4.32 0.33 8.18; Mo 0.81 -2.70 -8.85; Ta 2.50 -3.61 8.19; Mo -2.83 -0.17 -8.86; Mo 5.35 3.72 -6.65; Mo 1.72 2.45 -8.86; Mo -6.48 -1.44 -6.66; Ta 4.45 -1.38 8.19; Mo -5.57 3.70 -6.66; Mo -1.91 -2.74 -8.84; N -0.10 -1.40 9.62; N -1.08 1.40 9.61; N 1.86 0.77 9.63; Mo -3.74 2.40 -8.86; Mo 3.55 -2.70 -8.88; N -6.92 2.52 6.75; N -3.04 -0.75 9.60; Ta -5.30 3.09 8.19; N 2.84 -1.98 9.63; Mo 4.46 2.44 -8.90; Mo 5.36 -0.13 -8.91; Mo -4.66 -2.74 -8.88; Ta 6.40 0.86 8.19; N -2.06 -3.53 9.60; Ta -6.27 -1.88 8.19; Mo -5.56 -0.16 -8.89; N 0.88 -4.18 9.63; N -4.00 2.02 9.60; Ta 5.42 -4.12 8.19; N 4.79 0.27 9.61; N 3.81 3.00 9.62; Ta -1.40 -0.26 11.07; Mo 0.81 1.16 -11.07; N -4.97 -2.95 9.60; Mo 6.27 -2.72 -8.91; Mo -1.02 -1.46 -11.09; Ta 1.55 -0.97 11.09; Ta 0.56 1.82 11.08; Mo -6.47 2.42 -8.91; Mo 1.73 -1.36 -11.06; Mo -1.94 1.09 -11.06; N -5.94 -0.20 9.60; N 5.76 -2.46 9.61; Ta -0.42 -3.08 11.07; Ta -2.38 2.56 11.06; Mo -0.10 3.70 -11.10; Ta 3.50 1.27 11.09; Mo 3.54 1.25 -11.12; Mo -3.74 -1.54 -11.07; Ta -3.36 -2.35 11.07; Ta -4.33 0.44 11.08; Mo -2.84 3.63 -11.04; Ta 2.53 -3.72 11.09; Mo 2.64 3.82 -11.08; Ta 4.47 -1.44 11.09; Mo 4.45 -1.35 -11.14; Mo -4.63 1.03 -11.10; N -6.91 2.53 9.61; Ta -5.30 3.19 11.09; Ta 6.40 0.89 11.09; Mo 6.28 1.14 -11.15; Ta -6.28 -1.81 11.09; Mo 5.36 3.76 -11.15; Mo -5.53 3.62 -11.13; Ta 5.44 -4.13 11.09; Mo 7.20 -1.48 -11.15"}, "run_times": ["relaxations with the learned potential PET-MAD, which propose the guest's sites, 3 runs (128 to 188 atoms): 111 to 272 s each on 16 vCPUs (AMD EPYC, Intel Xeon).", "r²SCAN relaxation, 4 runs (128 to 129 atoms): 151 to 532 s each on 8 vCPUs (AMD EPYC, Intel Xeon).", "r²SCAN single point, with a search for lower electronic states, in the DFT code, 2 runs (128 to 188 atoms): 35 to 348 s each on one H200.", "r²SCAN single point, with a search for lower electronic states, in the DFT code, 10 runs (128 to 188 atoms): 616 to 2,902 s each on 16 vCPUs (AMD EPYC, Intel Xeon).", "PBEsol stresses of the perfect crystal, for its lattice, in the DFT code (1 atoms): 5 s on 16 vCPUs (AMD EPYC).", "PBEsol single point, with a search for lower electronic states, in the DFT code, 3 runs (128 to 188 atoms): 26 to 40 s each on one H200.", "PBEsol single point, with a search for lower electronic states, in the DFT code, 2 runs (128 to 188 atoms): 269 to 673 s each on 16 vCPUs (AMD EPYC, Intel Xeon).", "RPBE stresses of the perfect crystal, for its lattice, in the DFT code (1 atoms): 4 s on 16 vCPUs (AMD EPYC).", "RPBE single point, with a search for lower electronic states, in the DFT code, 3 runs (128 to 188 atoms): 33 to 45 s each on one H200.", "RPBE single point, with a search for lower electronic states, in the DFT code, 2 runs (128 to 188 atoms): 164 to 924 s each on 16 vCPUs (AMD EPYC).", "r²SCAN relaxation, 16 runs (188 to 189 atoms): 302 to 848 s each on 16 vCPUs (AMD EPYC, Intel Xeon).", "r²SCAN relaxation, 2 runs (188 atoms): 24 to 29 s each on one H100.", "r²SCAN single point, with a search for lower electronic states, in the DFT code, 3 runs (188 to 189 atoms): 116 to 155 s each on one H100.", "PBEsol single point, with a search for lower electronic states, in the DFT code, 3 runs (188 to 189 atoms): 39 to 66 s each on one H100.", "RPBE single point, with a search for lower electronic states, in the DFT code, 3 runs (188 to 189 atoms): 46 to 78 s each on one H100."]}